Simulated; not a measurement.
{"material": "amorphous SiO₂/largely crystalline HfO₂ with an oxide layer of 50% Ba and 50% Yb", "family": "dipole layers between amorphous silica and largely crystalline hafnia", "design": {"dopant": "Ba", "codopant": "Yb", "share": 50}, "added_cations_1e14_per_cm2": {"Ba": 3.63, "Yb": 3.63}, "method": "Learned potentials made this structure. NEP89 quenched the two films, and PET-MAD relaxed them, and then, with every mass set to 25 u, melted the middle of the stack at 5000 K, held it at 3200 K for 4.5 ps, cooled it to 1400 K in 9 ps and then to 100 K, and relaxed it. r²SCAN in VASP at 420 eV (PAW, Γ point, dipole correction) then relaxed it for up to 12 steps, towards 0.12 eV/Å. Atoms tagged 0 stayed where the potentials put them, and those tagged 2 moved as one body. A threshold shift is the vacuum step of a blank, which is the same stack with a layer of HfO₂, less this stack's. The learned potential is poor for open 4f shells, so it melted Lu in place of Yb, and only the DFT relaxation tells the two apart. There Yb is trivalent, with its 4f electrons held in the core, so their levels are left out of the gap. Our DFT code has no PAW file of Eu, Gd or Yb with 4f in the core, so VASP calculated these cells. The undoped ones are our DFT code's.", "check_against_measurements": "This method missed its check: for six elements, differences between mean shifts were 0.32 V off, where 0.25 was allowed and predicting no change gives 0.44. That supports a large change's direction, and not its size. The other quantities are unchecked. No measured shift was compared for Ba. No measured shift was compared for Yb.", "limits": "There is no silicon channel, gate metal or fixed charge, and the layer was put at the interface by hand. The potentials have no explicit long-range electrostatics. PET-MAD's energies favour large dipoles more than r²SCAN's do, so it probably exaggerates differences between layers. The slab's free faces can set its gap. The melt's height is fixed by an assumed volume for each oxide, which the added thickness mostly repeats.", "note": "This is one small glass. Its step scatters from glass to glass by 0.6 to 1.2 V, depending on the layer, so only the mean of many is a prediction. A state's shares are of its weight inside VASP's PAW spheres, and another division would give other shares.", "zero_of_the_shifts": "The blank only adds HfO₂ to HfO₂, which should shift nothing, yet its vacuum step lies 0.26 ± 0.05 V from that of the stack with no layer, for an unknown cause. So the zero of these shifts is unsure by about that much, and those from the blank were mostly more negative than the measured ones.", "threshold_shift_of_all_cells_V": {"mean": -0.922, "standard_error": 0.08, "cells": 127, "mean_from_the_stack_with_no_layer": -0.654}, "r2SCAN": {"vacuum_step_hafnia_less_silica_eV": -1.092, "slab_gap_eV": 3.592, "highest_filled_state_shares": {"O": 0.88, "Si": 0.0, "Hf": 0.0, "Ba": 0.01, "Yb": 0.1}, "lowest_empty_state_shares": {"O": 0.18, "Si": 0.0, "Hf": 0.78, "Ba": 0.0, "Yb": 0.04}, "threshold_shift_V": -0.548, "largest_force_left_eV_per_angstrom": 0.3, "dopants": {"Ba": {"effective_coordination_number": 5.66, "oxygen_bond_angstrom": 2.774, "share_of_its_oxygens_on_Si": 0.74, "share_of_its_oxygens_on_Hf": 0.3}, "Yb": {"effective_coordination_number": 4.52, "oxygen_bond_angstrom": 2.156, "share_of_its_oxygens_on_Si": 0.63, "share_of_its_oxygens_on_Hf": 0.47}}, "Si_O_Si_bridges": 40, "oxygens_on_one_Si": 16, "O_O_bonds": 0}, "HSE06_on_that_structure": {"slab_gap_eV": 4.621}, "structure_from_the_learned_potentials": {"cell_angstrom": [10.5, 10.5, 29.0], "elements": "O O Si O Si O Si O O O O Si O Si O O Si O O O O O O Si O O O O Si O O O Si Si Si O O Si O O Si O Si O O Si Si O O Si O Si Si O Si Si O O O O O O O O O O O Si O O Si Si O O Hf Hf O O O Hf Hf O O O O Hf Hf O Hf O Hf Hf O O O O O O O Hf Hf O O O O O O O O O Hf Hf O O O Hf Hf O O Hf O Hf O O O O Hf O Hf Hf O Hf Hf O O O O O Hf O Hf O O O O Ba Ba Yb O O Yb O O Ba O O Ba O Yb Yb O O", "tags": "000011001110110101010000001100001000010110110011101011110100011001001010111221221112122122212111212211112111122112121222212221112221122212121221111111111111111111", "positions_angstrom": [[2.664, 7.051, 7.256], [5.564, 3.476, 7.727], [6.219, 0.589, 6.757], [2.446, 10.055, 8.667], [4.886, 3.765, 11.769], [5.547, 0.975, 10.026], [6.163, 3.412, 6.226], [1.375, 8.033, 5.223], [7.612, 10.402, 10.388], [6.717, 6.6, 9.845], [0.461, 7.175, 11.963], [8.824, 4.387, 7.044], [4.061, 6.832, 9.722], [7.275, 9.86, 15.651], [7.292, 1.156, 7.869], [0.792, 5.355, 10.226], [5.41, 6.345, 5.733], [1.285, 7.82, 9.538], [6.736, 7.254, 5.424], [9.21, 4.102, 11.323], [0.376, 8.959, 7.474], [8.032, 5.595, 7.724], [9.531, 3.603, 8.285], [0.558, 3.048, 8.307], [3.46, 4.846, 8.305], [6.916, 9.828, 6.022], [6.497, 4.146, 11.758], [7.632, 8.336, 16.158], [0.179, 8.973, 5.876], [4.008, 6.889, 5.039], [3.392, 2.081, 8.327], [5.607, 4.732, 5.409], [0.283, 3.996, 10.978], [7.649, 8.38, 6.214], [3.836, 6.4, 8.183], [9.908, 4.815, 5.904], [5.872, 1.86, 5.76], [0.778, 5.282, 15.742], [5.21, 6.528, 7.332], [0.287, 10.184, 10.07], [7.832, 3.245, 11.499], [7.77, 8.082, 7.825], [5.409, 7.326, 10.496], [9.266, 7.009, 9.754], [9.162, 8.438, 5.577], [3.307, 0.58, 7.705], [7.952, 6.811, 8.813], [1.974, 5.346, 14.665], [0.802, 3.806, 16.451], [0.934, 4.253, 5.798], [1.167, 3.783, 12.281], [4.21, 3.451, 8.591], [7.11, 1.219, 9.474], [5.706, 10.01, 12.389], [0.993, 9.318, 8.949], [6.016, 10.108, 10.829], [0.987, 2.714, 5.177], [4.438, 3.473, 10.204], [1.383, 4.032, 7.328], [1.86, 5.415, 5.165], [4.829, 0.07, 7.453], [0.843, 2.864, 9.89], [7.7, 2.581, 10.014], [2.594, 0.757, 6.25], [7.766, 3.491, 6.245], [4.67, 2.378, 12.597], [0.278, 0.039, 5.369], [2.464, 6.873, 5.636], [5.324, 7.304, 12.097], [0.528, 1.597, 7.558], [0.273, 6.905, 10.393], [1.073, 1.298, 6.028], [9.756, 5.586, 15.264], [9.921, 5.259, 18.401], [8.6, 5.26, 19.83], [2.48, 8.734, 23.54], [1.01, 8.738, 22.147], [2.492, 10.43, 19.973], [8.981, 8.746, 21.94], [2.482, 1.733, 23.54], [8.843, 8.716, 19.781], [10.168, 10.43, 20.215], [10.099, 7.036, 20.32], [1.334, 10.486, 23.961], [7.664, 10.486, 19.636], [2.481, 5.231, 23.538], [10.398, 3.484, 22.425], [4.528, 3.502, 20.305], [7.735, 5.236, 23.524], [3.779, 6.983, 23.91], [5.144, 6.985, 22.434], [3.658, 1.676, 19.827], [3.778, 10.484, 23.915], [4.986, 7.045, 20.331], [8.128, 0.091, 14.502], [2.515, 6.948, 20.158], [8.981, 1.735, 21.942], [6.4, 2.771, 15.159], [1.013, 5.233, 22.142], [5.142, 10.485, 22.437], [3.909, 5.374, 19.744], [4.988, 8.867, 18.189], [7.27, 0.299, 16.966], [2.069, 4.906, 18.874], [3.727, 8.739, 21.954], [3.145, 8.63, 14.036], [1.981, 1.996, 18.749], [10.014, 8.629, 18.167], [1.388, 0.089, 16.555], [6.256, 8.736, 22.141], [5.145, 3.484, 22.434], [0.686, 3.483, 18.436], [10.2, 3.412, 20.311], [6.259, 1.733, 22.148], [2.051, 8.605, 18.412], [10.4, 6.985, 22.423], [3.593, 8.671, 19.827], [9.032, 6.988, 23.892], [6.588, 10.483, 23.959], [7.734, 8.736, 23.526], [8.984, 5.237, 21.939], [5.024, 8.264, 13.88], [1.334, 3.485, 23.961], [9.03, 10.488, 23.903], [3.73, 1.732, 21.954], [4.963, 10.495, 20.321], [1.045, 10.452, 18.508], [7.707, 7.028, 19.127], [7.736, 1.734, 23.53], [10.396, 10.488, 22.427], [3.779, 3.48, 23.91], [1.599, 9.707, 14.79], [8.794, 1.8, 19.834], [6.259, 5.236, 22.14], [6.589, 3.488, 23.955], [1.337, 6.982, 23.956], [7.72, 3.479, 19.562], [9.029, 3.486, 23.896], [1.041, 6.833, 18.795], [3.73, 5.231, 21.954], [5.971, 0.09, 18.464], [1.012, 1.736, 22.145], [6.59, 6.987, 23.954], [9.903, 1.768, 18.189], [7.975, 2.127, 12.64], [4.481, 4.307, 15.544], [9.572, 9.725, 12.292], [9.634, 7.551, 16.135], [4.788, 1.583, 18.205], [0.011, 8.625, 14.67], [2.03, 5.677, 12.655], [3.969, 4.912, 12.418], [1.208, 0.391, 13.345], [8.895, 2.601, 15.423], [4.835, 5.546, 17.978], [5.754, 9.834, 15.006], [2.492, 1.244, 11.355], [1.063, 6.565, 16.765], [6.243, 1.352, 13.694], [5.976, 7.184, 17.378], [5.46, 8.872, 10.001], [5.328, 6.948, 15.314]]}, "structure_after_r2SCAN": {"cell_angstrom": [10.5, 10.5, 29.0], "elements": "O O Si O Si O Si O O O O Si O Si O O Si O O O O O O Si O O O O Si O O O Si Si Si O O Si O O Si O Si O O Si Si O O Si O Si Si O Si Si O O O O O O O O O O O Si O O Si Si O O Hf Hf O O O Hf Hf O O O O Hf Hf O Hf O Hf Hf O O O O O O O Hf Hf O O O O O O O O O Hf Hf O O O Hf Hf O O Hf O Hf O O O O Hf O Hf Hf O Hf Hf O O O O O Hf O Hf O O O O Ba Ba Yb O O Yb O O Ba O O Ba O Yb Yb O O", "tags": "000011001110110101010000001100001000010110110011101011110100011001001010111221221112122122212111212211112111122112121222212221112221122212121221111111111111111111", "positions_angstrom": [[2.664, 7.051, 7.256], [5.564, 3.476, 7.727], [6.219, 0.589, 6.757], [2.446, 10.055, 8.667], [5.031, 3.707, 11.731], [5.677, 0.99, 10.084], [6.163, 3.412, 6.226], [1.375, 8.033, 5.223], [7.72, 10.32, 10.287], [6.726, 6.638, 9.858], [0.555, 7.122, 11.904], [8.824, 4.387, 7.044], [4.056, 6.843, 9.721], [7.465, 9.919, 15.588], [7.292, 1.156, 7.869], [0.814, 5.357, 10.065], [5.41, 6.345, 5.733], [1.309, 7.836, 9.509], [6.736, 7.254, 5.424], [9.346, 4.106, 11.34], [0.376, 8.959, 7.474], [8.032, 5.595, 7.724], [9.531, 3.603, 8.285], [0.558, 3.048, 8.307], [3.46, 4.846, 8.305], [6.916, 9.828, 6.022], [6.638, 4.083, 11.657], [7.807, 8.389, 16.07], [0.179, 8.973, 5.876], [4.008, 6.889, 5.039], [3.392, 2.081, 8.327], [5.607, 4.732, 5.409], [0.407, 4.042, 10.939], [7.649, 8.38, 6.214], [3.836, 6.4, 8.183], [9.908, 4.815, 5.904], [5.872, 1.86, 5.76], [1.028, 5.418, 15.596], [5.21, 6.528, 7.332], [0.296, 10.205, 10.056], [7.995, 3.207, 11.452], [7.77, 8.082, 7.825], [5.401, 7.352, 10.49], [9.283, 7.014, 9.74], [9.162, 8.438, 5.577], [3.307, 0.58, 7.705], [7.96, 6.815, 8.813], [2.235, 5.498, 14.532], [1.07, 3.946, 16.31], [0.934, 4.253, 5.798], [1.375, 3.903, 12.191], [4.21, 3.451, 8.591], [7.223, 1.19, 9.468], [5.983, 9.952, 12.39], [0.994, 9.33, 8.94], [6.147, 10.081, 10.81], [0.987, 2.714, 5.177], [4.479, 3.449, 10.194], [1.383, 4.032, 7.328], [1.86, 5.415, 5.165], [4.829, 0.07, 7.453], [0.892, 2.856, 9.876], [7.894, 2.522, 9.979], [2.594, 0.757, 6.25], [7.766, 3.491, 6.245], [4.827, 2.324, 12.566], [0.278, 0.039, 5.369], [2.464, 6.873, 5.636], [5.257, 7.343, 12.087], [0.528, 1.597, 7.558], [0.306, 6.891, 10.337], [1.073, 1.298, 6.028], [10.008, 5.696, 15.104], [10.112, 5.431, 18.21], [8.805, 5.41, 19.645], [2.643, 8.902, 23.341], [1.172, 8.905, 21.947], [2.695, 10.597, 19.792], [9.143, 8.913, 21.74], [2.645, 1.9, 23.34], [9.023, 8.884, 19.6], [10.348, 10.599, 20.033], [10.28, 7.202, 20.141], [1.497, 10.654, 23.761], [7.849, 10.657, 19.489], [2.644, 5.398, 23.338], [10.56, 3.652, 22.225], [4.706, 3.66, 20.121], [7.897, 5.404, 23.325], [3.942, 7.151, 23.71], [5.307, 7.153, 22.235], [3.85, 1.845, 19.637], [3.941, 10.652, 23.716], [5.161, 7.203, 20.133], [8.311, 0.121, 14.421], [2.706, 7.12, 19.979], [9.144, 1.903, 21.743], [6.684, 2.879, 15.05], [1.176, 5.401, 21.942], [5.305, 10.652, 22.237], [4.07, 5.526, 19.575], [5.167, 9.028, 18.037], [7.514, 0.375, 16.886], [2.233, 5.064, 18.756], [3.889, 8.906, 21.755], [3.303, 8.891, 13.962], [2.152, 2.168, 18.628], [10.203, 8.778, 18.005], [1.554, 0.314, 16.436], [6.419, 8.904, 21.941], [5.308, 3.652, 22.234], [0.874, 3.647, 18.278], [10.35, 3.606, 20.128], [6.421, 1.901, 21.948], [2.227, 8.776, 18.255], [10.562, 7.153, 22.223], [3.771, 8.836, 19.642], [9.194, 7.156, 23.693], [6.751, 10.651, 23.759], [7.896, 8.904, 23.326], [9.147, 5.405, 21.74], [5.149, 8.401, 13.842], [1.497, 3.653, 23.761], [9.192, 10.656, 23.703], [3.893, 1.9, 21.754], [5.149, 10.666, 20.144], [1.232, 10.621, 18.372], [7.909, 7.187, 18.952], [7.899, 1.902, 23.33], [10.559, 10.656, 22.228], [3.941, 3.648, 23.71], [1.725, 9.895, 14.707], [8.965, 1.972, 19.647], [6.421, 5.404, 21.94], [6.752, 3.656, 23.756], [1.499, 7.15, 23.756], [7.907, 3.65, 19.348], [9.192, 3.654, 23.696], [1.235, 6.999, 18.643], [3.893, 5.399, 21.754], [6.147, 0.235, 18.32], [1.175, 1.904, 21.946], [6.753, 7.155, 23.754], [10.083, 1.961, 18.02], [8.139, 2.077, 12.575], [4.722, 4.42, 15.378], [9.633, 9.714, 12.274], [9.808, 7.617, 16.041], [4.969, 1.715, 18.016], [0.192, 8.747, 14.613], [2.287, 5.777, 12.527], [4.18, 4.875, 12.418], [1.237, 0.547, 13.275], [9.192, 2.618, 15.268], [4.992, 5.658, 17.822], [5.921, 9.935, 14.991], [2.584, 1.257, 11.294], [1.288, 6.699, 16.627], [6.424, 1.374, 13.682], [6.133, 7.311, 17.295], [5.455, 8.901, 9.998], [5.461, 7.072, 15.237]]}, "run_times": ["melt and quench of 2 cells with the learned potential PET-MAD, 64 runs (162 atoms): 2,030 to 5,521 s each on 4 vCPUs (AMD EPYC, Intel Xeon).", "r²SCAN relaxation in VASP, 128 runs (162 atoms): 865 to 6,816 s each on 16 vCPUs (AMD EPYC, Intel Xeon).", "HSE06 single point in VASP, 4 runs (162 atoms): 1,138 to 2,024 s each on 16 vCPUs (AMD EPYC, Intel Xeon)."]}